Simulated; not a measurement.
{"material": "amorphous SiO₂/largely crystalline HfO₂ with an oxide layer of 75% Eu and 25% La", "family": "dipole layers between amorphous silica and largely crystalline hafnia", "design": {"dopant": "Eu", "codopant": "La", "share": 25}, "added_cations_1e14_per_cm2": {"Eu": 5.44, "La": 1.81}, "method": "Learned potentials made this structure. NEP89 quenched the two films, and PET-MAD relaxed them, and then, with every mass set to 25 u, melted the middle of the stack at 5000 K, held it at 3200 K for 4.5 ps, cooled it to 1400 K in 9 ps and then to 100 K, and relaxed it. r²SCAN in VASP at 420 eV (PAW, Γ point, dipole correction) then relaxed it for up to 12 steps, towards 0.12 eV/Å. Atoms tagged 0 stayed where the potentials put them, and those tagged 2 moved as one body. A threshold shift is the vacuum step of a blank, which is the same stack with a layer of HfO₂, less this stack's. The learned potential is poor for open 4f shells, so it melted Y in place of Eu, and only the DFT relaxation tells the two apart. There Eu is trivalent, with its 4f electrons held in the core, so their levels are left out of the gap. Our DFT code has no PAW file of Eu, Gd or Yb with 4f in the core, so VASP calculated these cells. The undoped ones are our DFT code's.", "check_against_measurements": "This method missed its check: for six elements, differences between mean shifts were 0.32 V off, where 0.25 was allowed and predicting no change gives 0.44. That supports a large change's direction, and not its size. The other quantities are unchecked. No measured shift was compared for Eu.", "limits": "There is no silicon channel, gate metal or fixed charge, and the layer was put at the interface by hand. The potentials have no explicit long-range electrostatics. PET-MAD's energies favour large dipoles more than r²SCAN's do, so it probably exaggerates differences between layers. The slab's free faces can set its gap. The melt's height is fixed by an assumed volume for each oxide, which the added thickness mostly repeats.", "note": "This is one small glass. Its step scatters from glass to glass by 0.6 to 1.2 V, depending on the layer, so only the mean of many is a prediction. A state's shares are of its weight inside VASP's PAW spheres, and another division would give other shares.", "zero_of_the_shifts": "The blank only adds HfO₂ to HfO₂, which should shift nothing, yet its vacuum step lies 0.26 ± 0.05 V from that of the stack with no layer, for an unknown cause. So the zero of these shifts is unsure by about that much, and those from the blank were mostly more negative than the measured ones.", "threshold_shift_of_all_cells_V": {"mean": -0.453, "standard_error": 0.068, "cells": 128, "mean_from_the_stack_with_no_layer": -0.188}, "r2SCAN": {"vacuum_step_hafnia_less_silica_eV": -1.857, "slab_gap_eV": 3.848, "highest_filled_state_shares": {"Si": 0.01, "O": 0.92, "Hf": 0.0, "La": 0.0, "Eu": 0.07}, "lowest_empty_state_shares": {"Si": 0.01, "O": 0.11, "Hf": 0.23, "La": 0.48, "Eu": 0.17}, "threshold_shift_V": 0.59, "largest_force_left_eV_per_angstrom": 0.112, "dopants": {"Eu": {"effective_coordination_number": 4.78, "oxygen_bond_angstrom": 2.278, "share_of_its_oxygens_on_Si": 0.62, "share_of_its_oxygens_on_Hf": 0.42}, "La": {"effective_coordination_number": 4.53, "oxygen_bond_angstrom": 2.362, "share_of_its_oxygens_on_Si": 0.9, "share_of_its_oxygens_on_Hf": 0.0}}, "Si_O_Si_bridges": 38, "oxygens_on_one_Si": 20, "O_O_bonds": 0}, "structure_from_the_learned_potentials": {"cell_angstrom": [10.5, 10.5, 29.0], "elements": "Si O Si O O O O O O Si O O Si O O O Si O O O Si O O O Si O O O O O Si O Si Si Si Si Si Si O O O O O Si Si O O O Si O O Si O Si Si O O Si O Si O O O O Si O O O O O Si O O O O Hf O O O O Hf O O Hf O Hf Hf O O O O O Hf O Hf O Hf O Hf Hf Hf O Hf O Hf O Hf O Hf O O Hf O O Hf O Hf O O O O O O Hf Hf Hf Hf O O O O Hf O O O O O O O O O Hf O O O La Eu O O La O Eu Eu Eu O O O O Eu O O O Eu O", "tags": "11010110011110111000000011111010111100011100100100101001100110111001000112222112122212121111211211121212221122211211221112111221122222221111221211111111111111111111", "positions_angstrom": [[2.541, 6.72, 13.595], [8.045, 2.267, 12.304], [9.562, 9.841, 6.449], [9.33, 8.723, 9.78], [8.583, 8.67, 5.841], [0.288, 3.958, 12.293], [10.466, 1.468, 11.417], [3.155, 3.699, 8.004], [9.185, 4.072, 5.744], [3.788, 6.724, 10.834], [5.81, 0.203, 12.409], [0.941, 2.675, 15.905], [7.794, 8.197, 9.644], [2.905, 9.26, 7.736], [3.924, 8.035, 9.886], [6.396, 3.076, 10.316], [2.768, 9.055, 9.344], [1.441, 1.63, 7.439], [7.373, 2.01, 5.923], [2.531, 6.176, 7.454], [7.741, 3.559, 6.375], [5.068, 5.57, 7.733], [2.299, 7.861, 5.513], [6.284, 1.317, 8.195], [5.75, 4.583, 16.079], [1.262, 3.053, 9.771], [2.774, 10.348, 10.276], [5.154, 6.436, 11.566], [8.498, 10.275, 12.137], [8.574, 0.166, 7.465], [7.677, 0.005, 16.324], [7.752, 3.458, 8.03], [6.913, 9.611, 12.099], [7.181, 2.346, 9.095], [7.304, 3.558, 11.582], [8.883, 1.192, 11.379], [7.122, 0.737, 6.938], [2.515, 6.272, 5.836], [0.587, 4.054, 7.459], [7.129, 3.651, 16.098], [6.451, 4.118, 12.806], [3.409, 5.476, 9.861], [2.121, 0.061, 5.535], [1.067, 1.28, 5.87], [8.899, 5.981, 11.256], [4.037, 5.784, 5.359], [10.129, 0.573, 5.536], [1.388, 8.185, 9.469], [3.575, 5.255, 8.288], [0.416, 9.106, 6.96], [8.514, 4.44, 10.958], [7.108, 8.424, 6.54], [0.572, 9.009, 11.832], [5.492, 5.781, 6.173], [1.964, 9.177, 6.41], [6.817, 9.128, 10.54], [3.775, 1.221, 13.998], [1.657, 3.068, 8.176], [7.347, 8.009, 8.099], [0.955, 2.808, 11.348], [7.756, 6.77, 10.428], [6.373, 9.893, 6.38], [2.605, 6.867, 11.961], [2.262, 2.372, 12.203], [0.194, 8.156, 10.508], [0.985, 2.749, 5.161], [1.237, 5.369, 5.288], [8.334, 1.468, 9.877], [6.233, 7.219, 5.907], [6.572, 4.59, 5.847], [0.334, 4.105, 5.858], [6.951, 8.48, 13.292], [0.285, 9.143, 16.061], [2.312, 8.309, 22.018], [0.55, 3.376, 23.833], [4.061, 7.196, 22.305], [5.807, 5.789, 21.819], [0.559, 1.519, 20.108], [4.28, 9.877, 19.669], [7.566, 0.569, 23.77], [5.851, 0.629, 19.742], [4.057, 3.38, 23.832], [0.556, 0.567, 23.776], [4.055, 1.945, 22.307], [9.176, 6.6, 18.081], [0.561, 7.193, 22.312], [9.349, 5.364, 19.674], [7.553, 3.378, 23.829], [7.379, 4.474, 19.512], [7.585, 6.869, 20.216], [1.948, 9.293, 18.884], [2.333, 5.131, 14.035], [9.304, 4.528, 23.406], [5.996, 6.043, 15.416], [5.747, 5.767, 19.677], [2.3, 0.532, 21.821], [9.214, 0.518, 19.473], [10.425, 1.006, 17.824], [7.404, 3.061, 18.038], [2.303, 4.528, 23.407], [2.427, 0.466, 19.728], [5.805, 3.06, 22.012], [0.264, 0.618, 15.852], [4.054, 5.819, 23.773], [0.551, 1.942, 22.304], [4.068, 8.628, 23.833], [7.768, 8.094, 18.588], [0.522, 6.786, 20.107], [5.806, 4.529, 23.401], [7.561, 8.628, 23.831], [5.812, 8.312, 22.01], [3.792, 8.263, 18.525], [0.596, 4.269, 19.781], [9.304, 5.788, 21.826], [2.232, 5.576, 19.681], [4.099, 4.486, 19.948], [9.314, 9.781, 23.402], [9.315, 8.31, 22.018], [4.042, 1.835, 20.215], [2.355, 4.201, 18.001], [9.537, 9.149, 18.995], [0.566, 8.625, 23.839], [5.803, 7.345, 18.337], [3.998, 3.119, 18.524], [0.763, 2.894, 18.168], [7.557, 1.944, 22.3], [5.814, 9.778, 23.402], [7.626, 8.904, 16.683], [2.407, 6.818, 18.095], [5.809, 0.536, 21.819], [7.552, 5.821, 23.778], [7.561, 7.195, 22.306], [4.058, 0.569, 23.775], [2.302, 3.056, 22.021], [9.31, 0.535, 21.815], [2.298, 5.784, 21.823], [9.35, 3.625, 18.099], [5.634, 1.95, 18.19], [4.007, 6.964, 20.205], [7.229, 9.734, 19.624], [0.555, 5.817, 23.783], [2.313, 9.778, 23.407], [7.633, 1.805, 20.088], [9.304, 3.063, 22.013], [0.988, 7.204, 14.023], [5.937, 1.843, 14.015], [10.128, 8.993, 13.742], [8.863, 0.396, 15.247], [3.847, 7.479, 14.18], [10.446, 5.068, 14.099], [5.448, 4.582, 17.735], [6.359, 6.295, 13.176], [5.439, 8.453, 15.43], [0.52, 7.97, 17.896], [2.548, 1.68, 18.14], [10.342, 6.576, 10.874], [8.708, 6.187, 12.889], [4.062, 9.013, 16.79], [2.682, 2.976, 14.46], [6.259, 0.179, 15.589], [7.926, 0.962, 17.64], [4.602, 3.646, 15.405], [2.526, 0.209, 12.364], [0.929, 0.245, 13.988]]}, "structure_after_r2SCAN": {"cell_angstrom": [10.5, 10.5, 29.0], "elements": "Si O Si O O O O O O Si O O Si O O O Si O O O Si O O O Si O O O O O Si O Si Si Si Si Si Si O O O O O Si Si O O O Si O O Si O Si Si O O Si O Si O O O O Si O O O O O Si O O O O Hf O O O O Hf O O Hf O Hf Hf O O O O O Hf O Hf O Hf O Hf Hf Hf O Hf O Hf O Hf O Hf O O Hf O O Hf O Hf O O O O O O Hf Hf Hf Hf O O O O Hf O O O O O O O O O Hf O O O La Eu O O La O Eu Eu Eu O O O O Eu O O O Eu O", "tags": "11010110011110111000000011111010111100011100100100101001100110111001000112222112122212121111211211121212221122211211221112111221122222221111221211111111111111111111", "positions_angstrom": [[2.508, 6.917, 13.517], [8.053, 2.29, 12.266], [9.562, 9.841, 6.449], [9.322, 8.718, 9.735], [8.583, 8.67, 5.841], [0.578, 3.817, 12.431], [10.469, 1.485, 11.375], [3.155, 3.699, 8.004], [9.185, 4.072, 5.744], [3.758, 6.751, 10.795], [5.723, 0.168, 12.414], [0.816, 2.886, 15.746], [7.786, 8.201, 9.638], [2.905, 9.26, 7.736], [3.953, 8.03, 9.825], [6.413, 3.123, 10.297], [2.796, 9.072, 9.33], [1.441, 1.63, 7.439], [7.373, 2.01, 5.923], [2.531, 6.176, 7.454], [7.741, 3.559, 6.375], [5.068, 5.57, 7.733], [2.299, 7.861, 5.513], [6.284, 1.317, 8.195], [5.712, 4.695, 15.936], [1.267, 3.067, 9.761], [2.834, 10.348, 10.273], [5.096, 6.466, 11.577], [8.471, 10.338, 12.044], [8.574, 0.166, 7.465], [7.716, 0.126, 16.175], [7.752, 3.458, 8.03], [6.91, 9.672, 12.049], [7.168, 2.361, 9.078], [7.344, 3.588, 11.547], [8.902, 1.241, 11.32], [7.122, 0.737, 6.938], [2.515, 6.272, 5.836], [0.587, 4.054, 7.459], [7.107, 3.784, 15.954], [6.494, 4.162, 12.766], [3.389, 5.479, 9.86], [2.121, 0.061, 5.535], [1.067, 1.28, 5.87], [8.983, 5.998, 11.213], [4.037, 5.784, 5.359], [10.129, 0.573, 5.536], [1.407, 8.221, 9.428], [3.575, 5.255, 8.288], [0.416, 9.106, 6.96], [8.6, 4.446, 10.975], [7.108, 8.424, 6.54], [0.528, 8.998, 11.784], [5.492, 5.781, 6.173], [1.964, 9.177, 6.41], [6.796, 9.142, 10.511], [3.857, 1.305, 14.064], [1.657, 3.068, 8.176], [7.347, 8.009, 8.099], [1.086, 2.697, 11.324], [7.764, 6.791, 10.487], [6.373, 9.893, 6.38], [2.55, 6.988, 11.879], [2.448, 2.189, 12.025], [0.204, 8.169, 10.445], [0.985, 2.749, 5.161], [1.237, 5.369, 5.288], [8.337, 1.498, 9.832], [6.233, 7.219, 5.907], [6.572, 4.59, 5.847], [0.334, 4.105, 5.858], [7.106, 8.572, 13.252], [0.18, 9.357, 15.887], [2.302, 8.4, 21.788], [0.539, 3.467, 23.603], [4.051, 7.286, 22.074], [5.796, 5.88, 21.589], [0.553, 1.649, 19.914], [4.265, 10.033, 19.446], [7.555, 0.66, 23.54], [5.829, 0.763, 19.531], [4.047, 3.471, 23.601], [0.545, 0.658, 23.546], [4.044, 2.036, 22.076], [9.148, 6.702, 17.886], [0.551, 7.284, 22.081], [9.342, 5.475, 19.471], [7.543, 3.47, 23.599], [7.364, 4.601, 19.339], [7.553, 6.992, 20.0], [1.938, 9.388, 18.779], [2.466, 5.348, 14.006], [9.293, 4.619, 23.176], [5.914, 6.155, 15.266], [5.724, 5.894, 19.449], [2.289, 0.623, 21.591], [9.217, 0.635, 19.264], [10.466, 1.113, 17.647], [7.411, 3.188, 17.895], [2.293, 4.618, 23.176], [2.412, 0.601, 19.509], [5.795, 3.151, 21.781], [0.218, 0.821, 15.632], [4.043, 5.91, 23.542], [0.541, 2.033, 22.074], [4.057, 8.719, 23.603], [7.76, 8.217, 18.394], [0.503, 6.883, 19.907], [5.796, 4.62, 23.17], [7.55, 8.719, 23.601], [5.801, 8.403, 21.779], [3.759, 8.393, 18.371], [0.582, 4.391, 19.577], [9.294, 5.879, 21.595], [2.216, 5.674, 19.47], [4.079, 4.609, 19.719], [9.304, 9.872, 23.172], [9.304, 8.401, 21.788], [4.021, 1.969, 19.991], [2.324, 4.32, 17.811], [9.507, 9.263, 18.857], [0.556, 8.716, 23.608], [5.785, 7.496, 18.102], [3.98, 3.244, 18.285], [0.745, 3.016, 17.97], [7.546, 2.035, 22.07], [5.804, 9.868, 23.171], [7.743, 9.02, 16.498], [2.421, 6.921, 17.916], [5.798, 0.627, 21.589], [7.542, 5.912, 23.548], [7.551, 7.286, 22.075], [4.047, 0.66, 23.544], [2.292, 3.147, 21.791], [9.299, 0.626, 21.584], [2.287, 5.875, 21.593], [9.338, 3.752, 17.942], [5.644, 2.105, 18.009], [4.019, 7.078, 20.004], [7.177, 9.87, 19.344], [0.545, 5.908, 23.553], [2.302, 9.869, 23.176], [7.625, 1.921, 19.884], [9.293, 3.154, 21.783], [0.957, 7.304, 14.016], [5.956, 1.952, 13.998], [9.989, 9.059, 13.661], [8.814, 0.584, 15.032], [3.707, 7.904, 13.995], [10.546, 5.12, 14.118], [5.438, 4.74, 17.582], [6.499, 6.377, 13.068], [5.395, 8.59, 15.334], [0.514, 8.11, 17.662], [2.534, 1.811, 17.925], [10.392, 6.557, 10.722], [8.862, 6.234, 12.846], [3.928, 9.181, 16.655], [2.611, 3.055, 14.184], [6.246, 0.283, 15.559], [7.981, 1.11, 17.467], [4.566, 3.723, 15.327], [2.857, 0.006, 12.445], [1.009, 0.39, 13.884]]}, "run_times": ["melt and quench of 2 cells with the learned potential PET-MAD, 64 runs (164 atoms): 1,841 to 7,386 s each on 4 vCPUs (AMD EPYC, Intel Xeon).", "r²SCAN relaxation in VASP, 128 runs (164 atoms): 1,684 to 7,032 s each on 16 vCPUs (AMD EPYC, Intel Xeon).", "HSE06 single point in VASP, 4 runs (164 atoms): 1,469 to 5,395 s each on 16 vCPUs (AMD EPYC, Intel Xeon)."]}